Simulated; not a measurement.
{"formula": "BaNiSn", "space_group": "Pnma", "property": "electric field gradients and quadrupole couplings", "method": {"name": "r²SCAN", "program": "our DFT code", "known_error": "In our tests on 74 crystals, 83 quadrupole couplings of various elements lay typically 10% from the measured ones, and within 25% four times in five, though small ones can be far off."}, "notes": ["The gradients are for atoms at rest. Vzz is the tensor's principal value of largest size. A coupling is the size of eQVzz/h, for the isotope's tabulated quadrupole moment Q (Stone, IAEA, INDC(NDS)-0833, 2021).", "Spin–orbit coupling is left out, which can move the gradients at and beside Sn. In our tests it moved some heavy elements' by next to nothing, and Bi's in Bi₂Se₃ by over half.", "The gradient at Ni is less sure than the known error says. In our repeats of gradients over 0.3 × 10²¹ V/m² that passed our other checks, our DFT code's and VASP's sizes differed by over a quarter at 17 of 48 sites of Ni and 12 of 44 of Ir, against 4% of all others."], "caution": "Some of these results are doubtful; see the notes after them.", "values": {"sites": {"Ba": {"Vzz_1e21_V_per_m2": -6.99, "asymmetry": 0.1, "Vzz_axis": "towards a neighbouring Ni", "isotope": "137Ba", "quadrupole_coupling_size_MHz": 39.9, "highest_NQR_line_MHz": 20.0}, "Ni": {"Vzz_1e21_V_per_m2": -2.75, "asymmetry": 0.9, "isotope": "61Ni", "quadrupole_coupling_size_MHz": 10.8, "highest_NQR_line_MHz": 6.07}, "Sn": {"Vzz_1e21_V_per_m2": -14.1, "asymmetry": 0.96}}}, "structure": {"cell": {"a": 6.053, "b": 4.431, "c": 12.689}, "sites": [["Ba", "4c", 0.1234, 0.25, 0.1406], ["Ni", "4c", 0.0864, 0.25, 0.4599], ["Sn", "4c", 0.3696, 0.25, 0.8697]], "relaxed_in": "r²SCAN", "starting_structure": "a guess, made by putting other elements into another crystal's structure, and relaxing or resizing it with learned potentials"}, "ground_state": {"method": "r²SCAN", "program": "our DFT code", "energy_above_hull_meV_per_atom": 79, "magnetic_order": "none"}, "notes_on_the_results": {"notes": ["Among the atoms of Ba, Vzz lies along 2 different directions.", "At Ni and Sn, a coarser mesh of k-points may change the gradient by up to a quarter, or by 0.04 × 10²¹ V/m² where it is small.", "Where the asymmetry is near 1, Vzz's sign and axis say little."]}, "run_times": {"this_property": ["Our DFT code, r²SCAN single point with electric field gradients, 2 runs (12 atoms): 12 s (576 k-points) and 22 s (270 k-points) on 16 vCPUs."]}}